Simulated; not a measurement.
{"formula": "LaCoNi4", "space_group": "Cmmm", "property": "Bader charges", "method": {"name": "r²SCAN, with Bader's analysis of the density", "program": "our DFT code", "known_error": "In our tests on over 100 crystals, our DFT code's and VASP's mean charges of an element differed by 0.01 e in the median, and by about 0.3 e at most, in perchlorates, where our DFT code's match a calculation with all the electrons."}, "notes": ["A Bader charge is not an oxidation state: in a salt it's usually smaller, and in an alloy it also counts how the atoms share the space.", "Our own script averages the atoms' charges, and gives any maximum of the density on a bond between two like atoms of a non-metal or metalloid to those atoms.", "Electrons between the atoms, as in an electride, count as an atom's unless the density has a maximum there.", "The remaining notes are on the crystal's structure and ground state.", "r²SCAN puts the magnetic metals Cr, Fe and Co too low in energy beside many of their compounds, so one that has been made can seem unstable, most of all where that element is among its competing phases.", "r²SCAN can give a metal moments that are too large, or that the real one lacks, and can choose the wrong order."], "values": {"mean_charges_e": {"La": 1.44, "Co": -0.07, "Ni": -0.34}, "mean_basin_volumes_Å3": {"La": 19.3, "Co": 12.9, "Ni": 13.3}}, "structure": {"cell": {"a": 5.125, "b": 8.413, "c": 3.958}, "sites": [["La", "2a", 0, 0, 0], ["Co", "2c", 0.5, 0, 0.5], ["Ni", "4f", 0.25, 0.25, 0.5], ["Ni", "4i", 0, 0.341, 0]], "relaxed_in": "r²SCAN", "starting_structure": "a calculated one from the Materials Project"}, "ground_state": {"method": "r²SCAN", "program": "our DFT code", "energy_above_hull_meV_per_atom": 35, "magnetic_order": "ferromagnetic"}, "run_times": {"this_property": ["Our DFT code, r²SCAN single point with Bader charges (6 atoms, 1,100 k-points, spin-polarised): 2.7 min on 4 vCPUs (AMD EPYC)."]}}